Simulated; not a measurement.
{"formula": "EuTe", "space_group": "Fm-3m", "property": "orbital make-up of the electronic states", "method": {"name": "r²SCAN+rVV10, with Löwdin's projections of the states", "program": "our DFT code", "known_error": "In our tests on 61 crystals, our DFT code and VASP agreed within 0.05 eV on a centre and 1 point on a share nine times in ten, but another choice of orbitals often changes a share by 10 to 60% of itself, and typically moves a centre by 0.1 eV, or by 0.3 for an early metal's d and 0.7 for a metal's p."}, "notes": ["Our DFT code projects the states on free atoms' orbitals, made orthogonal by Löwdin's method, and our own script averages over energy, so counts and shares are approximate.", "A shell's centre is the mean energy of the middle 80% of its filled states, over all its element's atoms, and its marks are the means around their 10% and 90% points. Its count includes its share of the bonds, so a formally empty shell has one too.", "Energies are from the Fermi level, and states are counted down to −12 eV, or −17 for Eu 5d, Te 5s and Te 5p. A shell may have gaps between its marks, so its centre is a mean and needn't be a level. Weight in a distant band can pull a mark far out, and the centre too.", "Densities of states are of both spins, and are converged to about 5%, except beside narrow peaks and in dips. Those at the Fermi level are averaged over about 0.1 eV, so beside a steep edge they take in its tail.", "The rest of the states lies in shells that aren't named, such as most elements' outer s, or in no orbital, as between the atoms. Most metals' empty p shells aren't projected on, so their neighbours' counts and shares take in part of that weight.", "The d shell of Eu is wide enough to take in part of the neighbours' states, so its weight in the filled states and at the Fermi level can be too high.", "These states are calculated without spin–orbit coupling, which would split Eu 4f and Te 5p.", "The remaining notes are on the crystal's structure and ground state.", "r²SCAN can make the volume of a compound of divalent Eu 5% too small."], "caution": "The crystal's structure or ground state is in some doubt; see the notes after the results.", "values": {"filled_shells": {"Eu 5d": {"electrons_per_atom": 1.4, "centre_eV": null, "lower_mark_eV": null, "upper_mark_eV": -1.7}, "Eu 4f": {"electrons_per_atom": 6.9, "centre_eV": -0.3, "lower_mark_eV": -0.4, "upper_mark_eV": -0.2}, "Te 5s": {"electrons_per_atom": 1.6, "centre_eV": -11.62, "lower_mark_eV": -11.9, "upper_mark_eV": -11.5}, "Te 5p": {"electrons_per_atom": 4.5, "centre_eV": -3.22, "lower_mark_eV": -4.2, "upper_mark_eV": -2.5}}, "states_at_the_fermi_level_per_eV_per_atom": 0.2, "mean_states_per_eV_per_atom_in_ranges_from_the_fermi_level": {"−1.5 to 0 eV": 2.33, "−0.3 to 0 eV": 5.66, "0 to 0.3 eV": 0.1, "0 to 1.5 eV": 0.27}, "shares_at_the_fermi_level_percent": {"Eu 4f": 82, "Eu 5d": 10, "Te 5p": 7, "the rest": 1}, "states_at_the_fermi_level_per_eV_per_atom_of_its_element": {"Eu 5d": 0.041, "Eu 4f": 0.33, "Te 5s": 0.0, "Te 5p": 0.028}}, "structure": {"cell": {"a": 6.507}, "sites": [["Eu", "4a", 0, 0, 0], ["Te", "4b", 0.5, 0.5, 0.5]], "relaxed_in": "r²SCAN+rVV10", "starting_structure": "a measured one from the Crystallography Open Database"}, "ground_state": {"method": "r²SCAN+rVV10", "program": "our DFT code", "energy_above_hull_meV_per_atom": 0, "magnetic_order": "ferromagnetic"}, "notes_on_the_results": {"notes": ["Part of Eu 5d lies far down, among the s bands, which pull its lower mark down to −11.6 eV, and can pull its centre too, which comes out at −4.20 eV, so neither is given as a value.", "Within 1.5 eV of the Fermi level the density of states, per eV and atom and averaged over about 0.1 eV, is highest (15.84) at −0.30 eV. It stays above half of that from −0.42 to −0.18 eV. Unaveraged, it is under 0.002, as in a gap or a very light band, from about −1.77 to −0.42 eV.", "The remaining notes are on the crystal's structure and ground state.", "r²SCAN puts europium's filled 4f states too high, which often closes a gap, and then makes its magnetic order unreliable. In that functional the crystal's electrons nearly fill whole bands, so the real one may well be a semiconductor.", "Spin–orbit coupling takes the ground state's density of states at the Fermi level from 0.20 to 0.45 per eV per atom.", "r²SCAN+rVV10 can choose the wrong magnetic order in a metal."]}, "run_times": {"this_property": ["Our DFT code, r²SCAN+rVV10 single point with density of states (2 atoms, 10×10×10 k-mesh, 18×18×18 k-mesh for the density of states, spin-polarised): 27 s on 4 vCPUs (AMD EPYC)."]}}